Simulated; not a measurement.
{"series": "The ions of RuF2Clₙ, in the gas", "what_changes": "the number of Cl ligands, n", "about": "These values are gathered from the members' own records, and the series may have further members that aren't given here. A pair of members is compared in the methods that have both. The methods disagree on it if two put it in opposite orders, each by more than any stated margin, and it's otherwise too close to tell if one is within that margin. Signs are counted likewise. A percentage is null where the mean size is within the margin. Agreement between methods doesn't show that they're right.", "quantities": [{"quantity": "the vertical ionisation energy, in eV", "methods_and_checks": ["Single points in PySCF, in a triple-zeta basis with diffuse functions (quadruple zeta for CCSD(T)), on ωB97X-D3(BJ) structures, with a shared spin–orbit shift and, unless the value is vertical, zero-point energy. A member may never have been made. The check that follows covers only the members that are marked as within it. On 24 measured vertical ionisation energies of transition metals' compounds (d⁰ and d¹⁰ halides and oxides, metallocenes and two carbonyls), ωB97M-V is off by a mean of 0.22 eV (2.3%), which passes the limit of 5% that was set beforehand, as do its trends."], "members": [{"member": "RuF2", "ωB97M-V": 10.5, "PBE0-D3(BJ)": 10.53, "r²SCAN-D4": 10.35, "B2GP-PLYP-D3(BJ)": 10.59, "CCSD(T)": 10.67}, {"member": "RuF2Cl", "ωB97M-V": 10.58, "PBE0-D3(BJ)": 10.32, "r²SCAN-D4": 9.94, "B2GP-PLYP-D3(BJ)": 10.51, "CCSD(T)": 10.35}, {"member": "RuF2Cl2", "note": "The methods disagree on the spin of RuF2Cl2: the quintet is lower in PBE0-D3(BJ), r²SCAN-D4 and B2GP-PLYP-D3(BJ), by up to 0.23 eV. The relaxed RuF2Cl2 is taken as the triplet in every method. The singlet of RuF2Cl2 lies too close to its triplet to be sure of its spin.", "ωB97M-V": 10.63, "PBE0-D3(BJ)": 10.31, "r²SCAN-D4": 9.88, "B2GP-PLYP-D3(BJ)": 10.3, "CCSD(T)": 10.34}], "agreement": {"margin": 0.05, "all methods": {"on_each_member's_sign": {"agree": 3, "disagree": 0}, "on_each_pair's_order": {"agree": 0, "disagree": 2, "too_close_to_tell": 1}}, "PBE0-D3(BJ) against ωB97M-V": {"on_each_member's_sign": {"agree": 3, "disagree": 0}, "on_each_pair's_order": {"agree": 0, "disagree": 2, "too_close_to_tell": 1}, "mean_difference": -0.183, "mean_absolute_difference_as_percent_of_the_mean_size": 1.9, "mean_absolute_difference_in_changes_between_members_as_percent_of_their_mean_size": 269.2}, "r²SCAN-D4 against ωB97M-V": {"on_each_member's_sign": {"agree": 3, "disagree": 0}, "on_each_pair's_order": {"agree": 0, "disagree": 2, "too_close_to_tell": 1}, "mean_difference": -0.513, "mean_absolute_difference_as_percent_of_the_mean_size": 4.9, "mean_absolute_difference_in_changes_between_members_as_percent_of_their_mean_size": 461.5}, "B2GP-PLYP-D3(BJ) against ωB97M-V": {"on_each_member's_sign": {"agree": 3, "disagree": 0}, "on_each_pair's_order": {"agree": 0, "disagree": 2, "too_close_to_tell": 1}, "mean_difference": -0.103, "mean_absolute_difference_as_percent_of_the_mean_size": 1.5, "mean_absolute_difference_in_changes_between_members_as_percent_of_their_mean_size": 323.1}, "CCSD(T) against ωB97M-V": {"on_each_member's_sign": {"agree": 3, "disagree": 0}, "on_each_pair's_order": {"agree": 0, "disagree": 2, "too_close_to_tell": 1}, "mean_difference": -0.117, "mean_absolute_difference_as_percent_of_the_mean_size": 2.2, "mean_absolute_difference_in_changes_between_members_as_percent_of_their_mean_size": 353.8}}}, {"quantity": "the adiabatic ionisation energy, in eV", "methods_and_checks": ["Single points in PySCF, in a triple-zeta basis with diffuse functions (quadruple zeta for CCSD(T)), on ωB97X-D3(BJ) structures, with a shared spin–orbit shift and, unless the value is vertical, zero-point energy. A member may never have been made. Each ion has the lowest form that any start reached. Other isomers weren't searched for, and may lie lower. The check that follows covers only the members that are marked as within it. On 23 measured adiabatic ionisation energies of transition metals' compounds (small oxides, carbonyls, Cp compounds and three monofluorides), ωB97M-V is off by a mean of 0.22 eV (2.9%), which passes the limit of 5% that was set beforehand, as do its trends."], "members": [{"member": "RuF2", "ωB97M-V": 10.29, "PBE0-D3(BJ)": 10.31, "r²SCAN-D4": 10.21, "B2GP-PLYP-D3(BJ)": 10.4, "CCSD(T)": 10.49}, {"member": "RuF2Cl", "note": "The triplet of RuF2Cl⁺ lies too close to its quintet to be sure of its spin.", "ωB97M-V": 10.46, "PBE0-D3(BJ)": 10.2, "r²SCAN-D4": 9.88, "B2GP-PLYP-D3(BJ)": 10.16, "CCSD(T)": 10.27}, {"member": "RuF2Cl2", "note": "The methods disagree on the spin of RuF2Cl2: the quintet is lower in PBE0-D3(BJ), r²SCAN-D4 and B2GP-PLYP-D3(BJ), by up to 0.23 eV. The relaxed RuF2Cl2 is taken as the triplet in every method. The singlet of RuF2Cl2 lies too close to its triplet to be sure of its spin.", "ωB97M-V": 10.32, "PBE0-D3(BJ)": 10.13, "r²SCAN-D4": 9.85, "B2GP-PLYP-D3(BJ)": 9.94, "CCSD(T)": 10.19}], "agreement": {"margin": 0.05, "all methods": {"on_each_member's_sign": {"agree": 3, "disagree": 0}, "on_each_pair's_order": {"agree": 0, "disagree": 1, "too_close_to_tell": 2}}, "PBE0-D3(BJ) against ωB97M-V": {"on_each_member's_sign": {"agree": 3, "disagree": 0}, "on_each_pair's_order": {"agree": 1, "disagree": 1, "too_close_to_tell": 1}, "mean_difference": -0.143, "mean_absolute_difference_as_percent_of_the_mean_size": 1.5, "mean_absolute_difference_in_changes_between_members_as_percent_of_their_mean_size": 164.7}, "r²SCAN-D4 against ωB97M-V": {"on_each_member's_sign": {"agree": 3, "disagree": 0}, "on_each_pair's_order": {"agree": 0, "disagree": 1, "too_close_to_tell": 2}, "mean_difference": -0.377, "mean_absolute_difference_as_percent_of_the_mean_size": 3.6, "mean_absolute_difference_in_changes_between_members_as_percent_of_their_mean_size": 294.1}, "B2GP-PLYP-D3(BJ) against ωB97M-V": {"on_each_member's_sign": {"agree": 3, "disagree": 0}, "on_each_pair's_order": {"agree": 1, "disagree": 1, "too_close_to_tell": 1}, "mean_difference": -0.19, "mean_absolute_difference_as_percent_of_the_mean_size": 2.5, "mean_absolute_difference_in_changes_between_members_as_percent_of_their_mean_size": 288.2}, "CCSD(T) against ωB97M-V": {"on_each_member's_sign": {"agree": 3, "disagree": 0}, "on_each_pair's_order": {"agree": 1, "disagree": 1, "too_close_to_tell": 1}, "mean_difference": -0.04, "mean_absolute_difference_as_percent_of_the_mean_size": 1.7, "mean_absolute_difference_in_changes_between_members_as_percent_of_their_mean_size": 229.4}}}, {"quantity": "the adiabatic electron affinity, in eV", "methods_and_checks": ["Single points in PySCF, in a triple-zeta basis with diffuse functions (quadruple zeta for CCSD(T)), on ωB97X-D3(BJ) structures, with a shared spin–orbit shift and, unless the value is vertical, zero-point energy. A member may never have been made. Each ion has the lowest form that any start reached. Other isomers weren't searched for, and may lie lower. The check that follows covers only the members that are marked as within it. On 36 measured adiabatic electron affinities of transition metals' compounds (mostly oxides and carbonyls, with only two halides), ωB97M-V is off by a mean of 0.20 eV (9.8%), which passes the limit of 12% that was set beforehand, as do its trends."], "members": [{"member": "RuF2", "ωB97M-V": 2.02, "PBE0-D3(BJ)": 1.82, "r²SCAN-D4": 1.88, "B2GP-PLYP-D3(BJ)": 2.0, "CCSD(T)": 2.01}, {"member": "RuF2Cl", "ωB97M-V": 3.19, "PBE0-D3(BJ)": 2.95, "r²SCAN-D4": 2.83, "B2GP-PLYP-D3(BJ)": 3.15, "CCSD(T)": 3.26}, {"member": "RuF2Cl2", "note": "The methods disagree on the spin of RuF2Cl2: the quintet is lower in PBE0-D3(BJ), r²SCAN-D4 and B2GP-PLYP-D3(BJ), by up to 0.23 eV. The relaxed RuF2Cl2 is taken as the triplet in every method. The singlet of RuF2Cl2 lies too close to its triplet to be sure of its spin.", "ωB97M-V": 4.65, "PBE0-D3(BJ)": 4.45, "r²SCAN-D4": 4.33, "B2GP-PLYP-D3(BJ)": 4.5, "CCSD(T)": 4.67}], "agreement": {"margin": 0.05, "all methods": {"on_each_member's_sign": {"agree": 3, "disagree": 0}, "on_each_pair's_order": {"agree": 3, "disagree": 0}}, "PBE0-D3(BJ) against ωB97M-V": {"on_each_member's_sign": {"agree": 3, "disagree": 0}, "on_each_pair's_order": {"agree": 3, "disagree": 0}, "mean_difference": -0.213, "mean_absolute_difference_as_percent_of_the_mean_size": 6.5, "mean_absolute_difference_in_changes_between_members_as_percent_of_their_mean_size": 1.5}, "r²SCAN-D4 against ωB97M-V": {"on_each_member's_sign": {"agree": 3, "disagree": 0}, "on_each_pair's_order": {"agree": 3, "disagree": 0}, "mean_difference": -0.273, "mean_absolute_difference_as_percent_of_the_mean_size": 8.3, "mean_absolute_difference_in_changes_between_members_as_percent_of_their_mean_size": 8.4}, "B2GP-PLYP-D3(BJ) against ωB97M-V": {"on_each_member's_sign": {"agree": 3, "disagree": 0}, "on_each_pair's_order": {"agree": 3, "disagree": 0}, "mean_difference": -0.07, "mean_absolute_difference_as_percent_of_the_mean_size": 2.1, "mean_absolute_difference_in_changes_between_members_as_percent_of_their_mean_size": 4.9}, "CCSD(T) against ωB97M-V": {"on_each_member's_sign": {"agree": 3, "disagree": 0}, "on_each_pair's_order": {"agree": 3, "disagree": 0}, "mean_difference": 0.0267, "mean_absolute_difference_as_percent_of_the_mean_size": 1.0, "mean_absolute_difference_in_changes_between_members_as_percent_of_their_mean_size": 3.0}}}, {"quantity": "the peak of the total cross section for ionisation by electrons, in Å²", "methods_and_checks": ["The binary-encounter-Bethe (BEB) model, on PySCF's Hartree–Fock orbitals with its threshold moved to DFT's ionisation energy, or on G₀W₀'s levels from ωB97X-D3(BJ). Both have core potentials beyond Ne. On 1 measured peak cross section of a transition metal's compound, BEB on Hartree–Fock's levels is off by 0.30 Å² (2.0%), but that is too few to judge."], "members": [{"member": "RuF2", "BEB on Hartree–Fock's levels": 6.28, "BEB on G₀W₀'s levels": 7.77}, {"member": "RuF2Cl", "BEB on Hartree–Fock's levels": 8.78, "BEB on G₀W₀'s levels": 10.8}, {"member": "RuF2Cl2", "note": "The methods disagree on the spin of RuF2Cl2: the quintet is lower in PBE0-D3(BJ), r²SCAN-D4 and B2GP-PLYP-D3(BJ), by up to 0.23 eV. The relaxed RuF2Cl2 is taken as the triplet in every method. The singlet of RuF2Cl2 lies too close to its triplet to be sure of its spin.", "BEB on Hartree–Fock's levels": 11.2, "BEB on G₀W₀'s levels": 13.7}], "agreement": {"BEB on G₀W₀'s levels against BEB on Hartree–Fock's levels": {"on_each_member's_sign": {"agree": 3, "disagree": 0}, "on_each_pair's_order": {"agree": 3, "disagree": 0}, "mean_difference": 2.0, "mean_absolute_difference_as_percent_of_the_mean_size": 22.9, "mean_absolute_difference_in_changes_between_members_as_percent_of_their_mean_size": 20.5}}}, {"quantity": "the mean static electronic polarisability, in Å³", "methods_and_checks": ["ωB97M-V without its VV10 term, in PySCF, with all electrons in x2c-TZVPPall and diffuse functions. The polarisability is the electronic part alone, from the dipole in small static fields. The check that follows covers only the members that are marked as within it. On 16 measured polarisabilities (of hydrides, halides, three metallocenes and OsO4), ωB97M-V is off by a mean of 0.31 Å³ (3.6%), which passes the limit of 6% that was set beforehand, as do its trends."], "members": [{"member": "RuF2", "ωB97M-V": 4.79}, {"member": "RuF2Cl", "ωB97M-V": 8.29}, {"member": "RuF2Cl2", "note": "The methods disagree on the spin of RuF2Cl2: the quintet is lower in PBE0-D3(BJ), r²SCAN-D4 and B2GP-PLYP-D3(BJ), by up to 0.23 eV. The relaxed RuF2Cl2 is taken as the triplet in every method. The singlet of RuF2Cl2 lies too close to its triplet to be sure of its spin.", "ωB97M-V": 10.3}]}]}